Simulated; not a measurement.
{"formula": "NH4AsO2", "space_group": "P2_1/c", "property": "orbital make-up of the electronic states", "method": {"name": "r²SCAN+rVV10, with Löwdin's projections of the states", "program": "our DFT code", "known_error": "In our tests on 61 crystals, our DFT code and VASP agreed within 0.05 eV on a centre and 1 point on a share nine times in ten, but another choice of orbitals often changes a share by 10 to 60% of itself, and typically moves a centre by 0.1 eV, or by 0.3 for an early metal's d and 0.7 for a metal's p."}, "notes": ["Our DFT code projects the states on free atoms' orbitals, made orthogonal by Löwdin's method, and our own script averages over energy, so counts and shares are approximate.", "A shell's centre is the mean energy of the middle 80% of its filled states, over all its element's atoms, and its marks are the means around their 10% and 90% points. Its count includes its share of the bonds, so a formally empty shell has one too.", "What a shell has below the lowest energy that is counted, as in the 2s bands of N, O and F, is left out, so its count can be short.", "Energies are from the valence-band top, and states are counted down to −12 eV, or −17 for As 4s. A shell may have gaps between its marks, so its centre is a mean and needn't be a level. Weight in a distant band can pull a mark far out, and the centre too.", "The shares of the highest filled and the lowest empty state are means over any states that are degenerate with them. Those within 0.3 eV can differ, since a flatter band nearby can outweigh that state.", "The rest of the states lies in shells that aren't named, such as most elements' outer s, or in no orbital, as between the atoms.", "The remaining notes are on the crystal's structure and ground state.", "The gap in r²SCAN+rVV10 is typically 20 to 30% too narrow, by our tests."], "values": {"filled_shells": {"N 2p": {"electrons_per_atom": 4.3, "centre_eV": -7.57, "lower_mark_eV": -8.2, "upper_mark_eV": -4.4}, "H 1s": {"electrons_per_atom": 0.5, "centre_eV": -7.75, "lower_mark_eV": -8.3, "upper_mark_eV": -6.6}, "As 4s": {"electrons_per_atom": 1.3, "centre_eV": -6.99, "lower_mark_eV": -10.7, "upper_mark_eV": -0.6}, "As 4p": {"electrons_per_atom": 1.8, "centre_eV": -3.62, "lower_mark_eV": -6.8, "upper_mark_eV": -0.6}, "O 2p": {"electrons_per_atom": 5.0, "centre_eV": -2.92, "lower_mark_eV": -7.3, "upper_mark_eV": -1.0}}, "shares_within_0.3_eV_of_the_valence_band_top_percent": {"O 2p": 54, "As 4p": 24, "As 4s": 16, "N 2p": 1, "H 1s": 1, "the rest": 3}, "shares_within_0.3_eV_of_the_conduction_band_bottom_percent": {"As 4p": 65, "O 2p": 16, "H 1s": 1, "As 4s": 1, "N 2p": 1, "the rest": 17}, "shares_of_the_highest_filled_state_percent": {"O 2p": 54, "As 4p": 24, "As 4s": 17, "H 1s": 1, "N 2p": 1, "the rest": 3}, "shares_of_the_lowest_empty_state_percent": {"As 4p": 65, "O 2p": 15, "H 1s": 1, "the rest": 18}}, "structure": {"cell": {"a": 5.129, "b": 4.746, "c": 12.138, "beta": 87.51}, "sites": [["N", "4e", 0.2475, 0.2456, 0.4955], ["H", "4e", 0.0922, 0.251, 0.9433], ["H", "4e", 0.2395, 0.063, 0.5438], ["H", "4e", 0.2382, 0.0772, 0.0471], ["H", "4e", 0.422, 0.2502, 0.9493], ["As", "4e", 0.2835, 0.7236, 0.2491], ["O", "4e", 0.2346, 0.7428, 0.6099], ["O", "4e", 0.3823, 0.144, 0.7497]], "relaxed_in": "r²SCAN+rVV10", "starting_structure": "a measured one from the Crystallography Open Database"}, "ground_state": {"method": "r²SCAN+rVV10", "program": "our DFT code", "energy_above_hull_meV_per_atom": 0, "magnetic_order": "none"}, "notes_on_the_results": {"notes": ["The remaining notes are on the crystal's structure and ground state.", "Its volume ends 6% smaller than in the measured structure from which it began. The calculation leaves out thermal and zero-point expansion."]}, "run_times": {"this_property": ["Our DFT code, r²SCAN+rVV10 single point with density of states (32 atoms, 90 k-points, 660-point k-mesh for the density of states): 38 s on 16 vCPUs (AMD EPYC)."]}}